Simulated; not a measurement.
{"formula": "AlAmTeO6", "space_group": "P-31c", "property": "effective masses", "method": {"name": "r²SCAN without spin–orbit coupling or phonons, as the bare bands' conductivity masses, averaged over each edge's carriers at 300 K", "program": "The DFT code and BoltzTraP2 26.3.1"}, "notes": ["A carrier's mass is the harmonic mean over directions.", "The distance to the next band is the least at one k-point, among the states within 0.1 eV of the edge.", "The masses are averaged over magnetic domains.", "A density-of-states mass is that of one band with both spins which would hold as many carriers.", "The moments are held in their order, which a real crystal may have lost at 300 K. Another order, even of nearly the same energy, can halve or double a heavy mass.", "In reality an actinide's 5f bands are much changed by spin–orbit coupling and by correlation, which are left out, so the figures for any edge that is made of them are only a rough guide.", "Coordinates of k are in the reciprocal axes of the conventional cell.", "The remaining notes are on the crystal's structure and ground state.", "Nearly all the compounds of Am from which the hull is built are copies of like elements' compounds, so a missing competing phase is likelier than usual.", "A partly filled 5f shell has several states in r²SCAN, and a calculation can end in one that is up to 0.1 eV per atom above the lowest, with another gap and another ranking of the magnetic orders. In our tests against measurement, r²SCAN bound trivalent americium too weakly, by about 0.8 eV for each Am atom, and tetravalent by 0.4. So it can make americium divalent where it really isn't.", "The ground state's moments on americium are the spins alone, without the orbital moments that spin–orbit coupling brings. In trivalent americium, the usual kind, the orbital moment cancels the spin, so americium may really have no moment.", "r²SCAN puts the filled 5f levels of americium too high and the empty ones too low, so the real gap may be much wider than r²SCAN's, as it was by 1.5 to 2 eV in our tests of three dioxides.", "With spin–orbit coupling a gap in r²SCAN is usually too narrow, so it needn't be nearer the real one than the gap without.", "r²SCAN can choose the wrong magnetic order, or give one to a crystal that really has none."], "caution": "Some of these results are doubtful; see the notes after them.", "values": {"electron_mass_mₑ": 20, "electron_masses_by_direction_mₑ": {"in the ab plane": 23, "along c": 16}, "electron_density_of_states_mass_mₑ": 15, "effective_density_of_conduction_states_at_300_K_per_cm3": 1.4e+21, "conduction_bottom_at": "near k = (0.43, 0.13, 0.45)", "distance_to_the_next_conduction_band_of_its_spin_eV": 0.0, "distance_to_the_conduction_bottom_of_the_other_spin_eV": 1.48, "hole_mass_mₑ": 7.6, "hole_masses_by_direction_mₑ": {"in the ab plane": 9.7, "along c": 5.3}, "hole_density_of_states_mass_mₑ": 12, "effective_density_of_valence_states_at_300_K_per_cm3": 1.1e+21, "valence_top_at": "M", "distance_to_the_next_valence_band_of_its_spin_eV": 0.0, "distance_to_the_valence_top_of_the_other_spin_eV": 2.24}, "structure": {"cell": {"a": 5.05, "c": 10.214}, "sites": [["Al", "2c", "1/3", "2/3", 0.25], ["Am", "2b", 0, 0, 0], ["Te", "2d", "2/3", "1/3", 0.25], ["O", "12i", 0.0022, 0.3728, 0.1458]], "relaxed_in": "r²SCAN", "starting_structure": "a guess, made by putting other elements into another crystal's structure, with its cell estimated from like compounds, by learned potentials and a fit to DFT's volumes"}, "ground_state": {"method": "r²SCAN", "program": "dft", "energy_above_hull_meV_per_atom": 0, "magnetic_order": "ferromagnetic", "kind_of_order_is_decided_in_this_method": false}, "notes_on_the_results": {"notes": ["HSE06 puts the conduction bottom near k = (0.18, 0.18, 0.3), so the electrons' masses may differ from these.", "HSE06 puts the valence top near k = (0.41, 0.18, 0.26), so the holes' masses may differ from these.", "The gap of these bands, 0.64 eV, is well under HSE06's, 3.28, so their edges may be other states than the real ones, or have other shapes.", "The interpolation failed our checks on a uniform k-mesh of 256 points, so these masses are from one of 720, with any finer points near the band edges.", "The remaining notes are on the crystal's structure and ground state.", "The magnetic order is undecided, since the lowest states are too close to rank with confidence.", "A distortion to a lower symmetry strains the crystal by up to 0.8% and shifts atoms by up to 0.02 Å, which is averaged out in the structure that is given."], "on_the_method": {"known_error": "We have no test on magnets or on bands as narrow as its electrons' and holes', whose masses depend strongly on the functional, and whose real carriers often hop as small polarons."}}, "run_times": {"this_property": ["r²SCAN single point with band energies, 14 runs (18 atoms, 180 k-points, spin-polarised): from 57 s (bands at 2 k-points) to 3.9 min (bands at 387 k-points) on 16 vCPUs (Intel Xeon), summing to 31 min.", "BoltzTraP2, band interpolation and Boltzmann transport (18 atoms, 8 bands, 403 irreducible k-points): 7 s on 4 vCPUs (Intel Xeon).", "BoltzTraP2, band interpolation and Boltzmann transport (18 atoms, 8 bands, 1,731 irreducible k-points): 22 s on 32 vCPUs (AMD EPYC).", "Together these used 8.6 vCPU-hours."]}}